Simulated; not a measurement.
{"property": "core-level binding energies and their shifts (XPS)", "surface": "bare Mo(110)", "species": "HfBr4 (hafnium tetrabromide), adsorbed whole. Its Hf is bonded to 4 Mo of the surface; 2 of its Br are each bonded to 3 Mo of the surface; 2 of its Br are each bonded to 1 Mo of the surface.", "structure_from": "r²SCAN+rVV10 in our DFT code relaxed it, after a search with a learned potential. It's the lowest structure found in which the adsorbate stays whole, and its reactions, which may lead lower, weren't searched for. In that functional it lies at -4.05 eV from the clean slab and the free adsorbate.", "series": ["Core levels after adsorption of compounds of Hf on bare Mo(110), changing the ligands", "Core levels after adsorption of the compounds MBr4 on bare Mo(110), changing the central atom M", "Core levels after adsorption of HfBr4 on the close-packed faces of bare metals, changing the metal", "Core levels after adsorption of HfBr4 on the metals, nitrides and oxides that meet in selective deposition, changing the surface"], "slab": "The slab was cut from the bulk crystal, with 4 atomic layers. The lowest 2 are held at the bulk's places. Here its cell has 64 Mo, Hf and 4 Br in all, on 1.12 nm², which makes 0.89 of the added species per nm².", "definition": "A binding energy is the energy that takes one electron out of that atom's core shell, with the other electrons relaxed and the nuclei held, as in the main line of an X-ray photoelectron spectrum (XPS). It counts from the Fermi level. For a shift from a gas, the clean face's work function is added. A shift is this line less the other, so that a positive one is a higher binding energy. Its initial-state part is the change in the depth of the shell's Kohn–Sham level without a hole, and its final-state part is the rest, which is negative where the hole is better screened. Satellites, multiplets and vibrations are left out.", "method": "Plane-wave PAW DFT in VASP 6.6.1, in r²SCAN, RPBE and PBEsol, all on that one structure, with a cutoff of 450 eV, real-space projectors, Gaussian smearing of 0.15 eV, a Γ-centred 3×3 mesh, and the Coulomb kernel cut off across the vacuum. The PAW files are Mo_sv, Hf_sv_GW and Br_GW. Each energy is the difference of two self-consistent total energies, with and without the hole (ΔSCF). The hole is spherical and has no spin, and the rest of the core is frozen. The runs have no spin. The electron goes to the Fermi level. Our own classical correction, for a charge and its mirror image with the calculated dipole, takes out the repulsion of the hole's periodic images. Charges are Bader's, from critic2, and count the hole's own. They're only a rough guide to a shift, since a hole makes its atom's basin swell, and the border between two atoms of one element moves easily. So a species' gain of Bader electrons overstates what the hole draws from the slab, most of all where its atom is bonded to the surface. A bond here is a distance within about 0.4 Å of the sum of two covalent radii.", "scale": "The calculation gives only differences, so each functional is made to match one measured line of each element, which no shift depends on: Hf 4f7/2 at 14.2 eV from the Fermi level in hafnium (as given by the X-Ray Data Booklet); Br 3d5/2 at 77.36 eV in HBr gas (as given by Beach, 1985); Mo 3d5/2 at 227.9 eV from the Fermi level in molybdenum (as given by the X-Ray Data Booklet).", "known_errors": "Our lab check was on faces of metals, clean and with atoms or small molecules. r²SCAN missed 19 measured shifts of the substrate's own top atoms by 0.07 eV on average, or 20% of their mean size (RPBE by 0.06 eV and PBEsol by 0.06 eV), and by 0.1 at most, and had the right sign in 15 of the 15 of 0.2 eV or more. It missed 34 binding energies by 0.20 eV on average, or 0.05% (RPBE by 0.26 eV and PBEsol by 0.27 eV), and by 0.7 at most. In a change of those from one species or surface to another it missed by 0.29 eV, or 23% of the changes' mean size. That met our own marks. It had no case like this one, with such a species on this sort of substrate, so these values' errors may be larger. A transition metal's own line in a compound is less sure: r²SCAN missed 6 measured shifts of Ti, Cr, Fe and Co between gases by 0.45 eV on average, or 18% (HSE06 by 0.30 eV). The scale of Hf is set in a metallic crystal, and carries over to other materials less well. On such scales r²SCAN's binding energies of gases were off from measurements by -0.1 to +0.1 eV for Sn, -1.2 to -0.3 eV for Ti, -1.1 to -0.3 eV for Cr, +0.3 to +0.4 eV for Fe and +0.2 to +0.9 eV for Co (at most 0.3%), and no other element was tested. A distance between such a line and another element's has that error too, and shifts between like compounds should be surer. On the molecules by which we chose the PAW files, r²SCAN's shifts differed on average from those of all-electron PySCF, whose whole core relaxes, by 0.04 eV for Hf (2%; 3 molecules; 0.25 eV in the final-state part alone), 0.08 eV for Br (3%; 4 molecules; 0.01 eV in the final-state part alone) and 0.17 eV for Mo (3%; 4 molecules; 0.04 eV in the final-state part alone). In tests on Al, Cu or Ru, a line moved by 0.02 eV on average and 0.07 at most with the holes twice as far apart, at the same coverage (6 holes, in PBEsol); by 0.01 eV on average and 0.02 at most with a finer k-mesh (6 holes, in PBEsol); by 0.04 eV on average and 0.14 at most with a cutoff of 600 eV and exact projectors (6 holes, in r²SCAN). At the top of a tall species the holes' distance moved one by 0.11 eV. No thicker slab of a metal was tested. No shift of a surface species from a free molecule was checked against measurements, and such a one also has the error of the face's vacuum level. The lines are for this coverage, and include the field of the species in the other cells. In three PBEsol tests outside metals, a quarter of the coverage moved a line by 0.14 to 0.37 eV, or 14 to 27% of the species' change to the vacuum level. A line also depends on its structure: bonds 0.02 Å shorter moved one molecule's Hf 4f by 0.22 eV.", "doubts_on_the_structure": ["It counts as whole, but has 2 Br–Hf bonds stretched by over 18%, and so has gone part of the way to a reaction."], "substrate": {"about": "Its own lines are of a hole in a supercell of 64 atoms of the bulk crystal, at the slab's calculated lattice. The scales' crystals have lattices of their own, so even a pure metal's line can differ a little from the one that sets its scale.", "binding_energy_eV": {"Mo 3d5/2": {"r²SCAN": 227.9, "RPBE": 227.9, "PBEsol": 227.9}}, "clean_face's_work_function_eV": {"r²SCAN": 4.63, "RPBE": 4.45, "PBEsol": 4.74}, "work_function_with_the_species_in_r²SCAN_eV": 4.09}, "lines": [{"line": "Hf 4f7/2", "atom": "Hf1", "which_is": "Hf in HfBr4, bonded to 4 Br, and to 4 Mo of the surface", "atoms_like_it_with_itself": 1, "bond_lengths_ang": {"Br": [2.6, 2.64, 2.97, 2.97], "surface Mo": [2.74, 2.74, 3.01, 3.08]}, "height_over_the_clean_face's_outermost_heavy_atom_ang": 2.2, "binding_energy_eV": {"r²SCAN": 15.21, "RPBE": 15.13, "PBEsol": 15.1}, "shifts": [{"from": "free HfBr4's Hf bonded to 4 Br", "eV": {"r²SCAN": -4.04, "RPBE": -3.9, "PBEsol": -3.65}, "initial-state_part_in_r²SCAN_eV": -1.06, "final-state_part_in_r²SCAN_eV": -2.98}], "in_r²SCAN": {"bader_charge_without_and_with_the_hole_e": [1.46, 0.97], "species'_gain_of_bader_electrons_with_the_hole": 1.34, "correction_for_the_hole's_images_already_included_eV": 0.0}}, {"line": "Br 3d5/2", "atom": "Br2", "which_is": "Br in HfBr4, bonded to Hf, and to 3 Mo of the surface", "atoms_like_it_with_itself": 2, "bond_lengths_ang": {"Hf": [2.97], "surface Mo": [2.69, 2.78, 2.92]}, "height_over_the_clean_face's_outermost_heavy_atom_ang": 2.2, "binding_energy_eV": {"r²SCAN": 69.96, "RPBE": 69.98, "PBEsol": 69.97}, "shifts": [{"from": "free HfBr4's Br bonded to Hf", "eV": {"r²SCAN": -1.59, "RPBE": -1.66, "PBEsol": -1.47}, "initial-state_part_in_r²SCAN_eV": 1.11, "final-state_part_in_r²SCAN_eV": -2.7}], "in_r²SCAN": {"bader_charge_without_and_with_the_hole_e": [-0.6, -0.1], "species'_gain_of_bader_electrons_with_the_hole": 0.62, "correction_for_the_hole's_images_already_included_eV": 0.0}}, {"line": "Br 3d5/2", "atom": "Br3", "which_is": "Br in HfBr4, bonded to Hf, and to Mo of the surface", "atoms_like_it_with_itself": 2, "bond_lengths_ang": {"Hf": [2.6], "surface Mo": [2.76]}, "height_over_the_clean_face's_outermost_heavy_atom_ang": 2.9, "binding_energy_eV": {"r²SCAN": 69.53, "RPBE": 69.57, "PBEsol": 69.53}, "shifts": [{"from": "free HfBr4's Br bonded to Hf", "eV": {"r²SCAN": -2.02, "RPBE": -2.08, "PBEsol": -1.92}, "initial-state_part_in_r²SCAN_eV": 0.35, "final-state_part_in_r²SCAN_eV": -2.37}], "in_r²SCAN": {"bader_charge_without_and_with_the_hole_e": [-0.63, -0.06], "species'_gain_of_bader_electrons_with_the_hole": 0.67, "correction_for_the_hole's_images_already_included_eV": -0.02}}, {"line": "Mo 3d5/2", "atom": "Mo4", "which_is": "surface Mo bonded to 10 Mo, and to Br and Hf of the species", "atoms_like_it_with_itself": 4, "bond_lengths_ang": {"Mo": "2.66 to 3.18", "species Br": [2.69], "species Hf": [2.74]}, "height_over_the_clean_face's_outermost_heavy_atom_ang": 0.0, "binding_energy_eV": {"r²SCAN": 227.64, "RPBE": 227.64, "PBEsol": 227.64}, "shifts": [{"from": "the substrate's own line", "eV": {"r²SCAN": -0.26, "RPBE": -0.26, "PBEsol": -0.25}, "initial-state_part_in_r²SCAN_eV": -0.21, "final-state_part_in_r²SCAN_eV": -0.05}], "in_r²SCAN": {"bader_charge_without_and_with_the_hole_e": [-0.02, -0.47], "range_of_the_like_atoms'_initial-state_shifts_from_this_one_eV": [0.0, 0.31], "correction_for_the_hole's_images_already_included_eV": 0.0}}, {"line": "Mo 3d5/2", "atom": "Mo5", "which_is": "surface Mo bonded to 10 Mo, and to Br of the species", "atoms_like_it_with_itself": 4, "bond_lengths_ang": {"Mo": "2.63 to 3.18", "species Br": [2.92]}, "height_over_the_clean_face's_outermost_heavy_atom_ang": 0.0, "binding_energy_eV": {"r²SCAN": 227.68, "RPBE": 227.67, "PBEsol": 227.68}, "shifts": [{"from": "the substrate's own line", "eV": {"r²SCAN": -0.22, "RPBE": -0.23, "PBEsol": -0.22}, "initial-state_part_in_r²SCAN_eV": -0.06, "final-state_part_in_r²SCAN_eV": -0.16}], "in_r²SCAN": {"bader_charge_without_and_with_the_hole_e": [0.03, -0.39], "correction_for_the_hole's_images_already_included_eV": 0.0}}], "agreement_of_the_functionals": {"shifts_whose_sign_they_agree_on": 5, "shifts_whose_sign_they_disagree_on": 0, "their_mean_span": "0.15 eV, or 9% of the shifts' mean size"}, "clean_face's_top_atoms'_binding_energies_in_r²SCAN_eV": ["Mo bonded to 10 Mo, 0.0 Å deep: 227.71", "Mo bonded to 14 Mo, 2.1 Å deep: 228.03"], "structure": {"about": "In Å, with z along the outward normal. The atoms with lines are numbered, and the rest of the species and the slab's nearest atoms follow.", "cell_ang": [[10.891, 0.0, 0.0], [-3.63, 10.268, 0.0], [0.0, 0.0, 20.0]], "atoms": ["Hf1 0.00 0.00 0.00", "Br2 1.32 2.66 0.03", "Br3 2.04 -1.45 0.71", "Mo4 1.05 1.21 -2.22", "Mo5 2.84 3.74 -2.22", "Br -2.11 1.50 0.51", "Br -2.07 -2.13 0.03", "Mo 1.94 2.52 -4.36", "Mo 3.75 5.05 -4.34", "Mo 1.88 -1.33 -2.05", "Mo -0.79 -1.39 -2.22", "Mo 0.12 -0.08 -4.40", "Mo 5.56 3.77 -2.21", "Mo -1.70 1.21 -2.17", "Mo 3.81 1.16 -2.22", "Mo 0.07 3.81 -2.18", "Mo 1.91 6.35 -2.22", "Mo -3.56 -1.34 -2.18", "Mo -2.58 -3.93 -2.22", "Mo 2.83 -0.08 -4.34", "Mo 4.66 2.48 -4.34", "Mo 1.02 5.06 -4.33", "Mo -0.79 2.50 -4.35", "Mo 6.46 1.22 -2.21", "Mo -2.63 3.77 -2.21"]}, "run_times": ["the ground state of a slab in VASP, in PBEsol and then RPBE and then r²SCAN (69 atoms): 3,341 s on 16 vCPUs (AMD EPYC).", "a core hole of a slab in VASP, in PBEsol and then RPBE and then r²SCAN, 5 runs (69 atoms): 3,109 to 7,545 s each on 16 vCPUs (AMD EPYC, Intel Xeon)."]}